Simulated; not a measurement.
{"formula": "Y2Be2GeO7", "space_group": "P-42_1m", "property": "effective masses", "method": {"name": "r²SCAN without spin–orbit coupling or phonons, as the bare bands' conductivity masses, averaged over each edge's carriers at 300 K", "program": "The DFT code and BoltzTraP2 26.3.1", "known_error": "We have no test on bands as narrow as its holes', whose masses depend strongly on the functional, and whose real carriers often hop as small polarons, while in our tests the electrons' masses of 12 semiconductors were 8% off HSE06's."}, "notes": ["A carrier's mass is the harmonic mean over directions.", "The distance to the next band is the least at one k-point, among the states within 0.1 eV of the edge.", "The remaining notes are on the crystal's structure and ground state.", "The gap in r²SCAN is typically 20 to 30% too narrow, by our tests."], "structure": {"cell": {"a": 7.393, "c": 4.785}, "sites": [["Y", "4e", 0.1585, 0.6585, 0.4949], ["Be", "4e", 0.3648, 0.8648, 0.0479], ["Ge", "2a", 0, 0, 0], ["O", "2c", 0, 0.5, 0.8138], ["O", "4e", 0.3577, 0.8577, 0.7182], ["O", "8f", 0.0814, 0.1711, 0.7842]], "relaxed_in": "r²SCAN", "starting_structure": "a measured one from the Crystallography Open Database"}, "values": {"electron_mass_mₑ": 0.56, "electron_masses_by_direction_mₑ": {"in the ab plane": 0.51, "along c": 0.68}, "electron_density_of_states_mass_mₑ": 0.55, "effective_density_of_conduction_states_at_300_K_per_cm3": 1e+19, "conduction_bottom_at": "Γ", "distance_to_the_next_conduction_band_eV": 0.68, "hole_mass_mₑ": 5.5, "hole_masses_by_direction_mₑ": {"in the ab plane": 4.5, "along c": 9.4}, "hole_density_of_states_mass_mₑ": 11, "effective_density_of_valence_states_at_300_K_per_cm3": 9e+20, "valence_top_at": "Γ", "distance_to_the_next_valence_band_eV": 0.0}, "ground_state": {"method": "r²SCAN", "program": "dft", "energy_above_hull_meV_per_atom": 0, "magnetic_order": "none"}, "notes_on_the_results": {"notes": ["Two bands meet at the valence top."]}, "run_times": {"this_property": ["r²SCAN single point with band energies, 5 runs (24 atoms, 45 k-points): from 11 s (bands at 33 k-points) to 33 s (bands at 157 k-points) on 16 vCPUs (AMD EPYC), summing to 2.2 min.", "r²SCAN single point with band energies (24 atoms, 45 k-points, bands at 3 k-points): 15 s on 4 vCPUs (AMD EPYC).", "BoltzTraP2, band interpolation and Boltzmann transport (24 atoms, 7 bands, 374 irreducible k-points): 9 s on 4 vCPUs (Intel Xeon).", "Together these used 36 vCPU-minutes."]}}